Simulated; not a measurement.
{"formula": "MgNiIrSn", "space_group": "I-4m2", "property": "plasma frequency and Fermi velocity", "method": {"name": "r²SCAN", "program": "The DFT code and BoltzTraP2 26.3.1", "known_error": "In our tests on 28 metals, its plasma frequencies missed the measured ones by 13% in the median and were mostly too high, most of all in the magnets Fe and FeSn, at 1.7 and 2.6 times the measured."}, "notes": ["BoltzTraP2 interpolated the bands from 301 irreducible k-points. The sums over the Fermi surface are at 300 K, without spin–orbit coupling. The plasma frequency is Drude's, unscreened. All electrons are taken to have one mean free path λ, which isn't calculated. Correlations that make electrons heavier are left out."], "structure": {"cell": {"a": 4.143, "c": 7.066}, "sites": [["Mg", "2a", 0, 0, 0], ["Ni", "2c", 0, 0.5, 0.25], ["Ir", "2d", 0, 0.5, 0.75], ["Sn", "2b", 0, 0, 0.5]], "relaxed_in": "r²SCAN", "starting_structure": "a calculated one from the Alexandria database"}, "values": {"plasma_frequency_eV": 5.63, "rms_fermi_velocity_1e5_m_per_s": 7.38, "resistivity_times_mean_free_path_1e-16_ohm_m2": 12.5, "lowest_plasma_frequency_eV": 4.4, "highest_plasma_frequency_eV": 7.51, "resistivity_times_mean_free_path_along_best_axis_1e-16_ohm_m2": 7.12, "resistivity_times_mean_free_path_along_worst_axis_1e-16_ohm_m2": 20.0}, "ground_state": {"method": "r²SCAN", "program": "dft", "energy_above_hull_meV_per_atom": 51, "magnetic_order": "none"}, "notes_on_the_results": {"notes": ["The plasma frequency is 4.40 eV in the ab plane and 7.51 along c, with a root mean square of 5.63. On their own k-mesh, these sums have 0.34 states per eV and atom at the Fermi level.", "The resistivity times λ is 20.0 × 10⁻¹⁶ Ω m² in the ab plane and 7.12 along c, with a harmonic mean of 12.5."]}, "run_times": {"this_property": ["r²SCAN single point with band energies, 3 runs (4 atoms, 800 k-points): from 12 s (bands at 114 k-points) to 21 s (bands at 320 k-points) on 4 vCPUs (Intel Xeon), summing to 50 s.", "BoltzTraP2, band interpolation and Boltzmann transport, 2 runs (4 atoms, 4 bands): 7 s (114 irreducible k-points) and 9 s (301 irreducible k-points) on 4 vCPUs (AMD EPYC).", "Together these used 4.4 vCPU-minutes."]}}